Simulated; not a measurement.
{"formula": "BaTe", "space_group": "Pm-3m", "property": "electronic permittivity and Born charges", "method": {"name": "HSE06 perturbation theory, with the ions held, on the structure from r²SCAN+rVV10", "program": "dft", "known_error": "In our tests of HSE06 on 19 crystals without moments, the electronic permittivity was typically 2% from the measured one, and at worst 35% too low."}, "notes": ["The indices and the reflectance, at normal incidence, hold well below the gap and above the vibrations, and the polarisability is by Clausius and Mossotti's relation.", "The structure's stability wasn't tested in HSE06.", "The values leave out spin–orbit coupling.", "The remaining notes are on the crystal's structure and ground state.", "A real form can lie above another if it is made at high pressure or temperature. DFT can also misrank two forms, as r²SCAN puts rutile above anatase, and hcp Co above bcc.", "Without spin–orbit coupling, a narrow gap in r²SCAN+rVV10 of a compound of Sb, Te, Hg or Tl can be too wide as well as too narrow."], "caution": "Some of these results are doubtful; see the notes after them.", "structure": {"cell": {"a": 4.211}, "sites": [["Ba", "1a", 0, 0, 0], ["Te", "1b", 0.5, 0.5, 0.5]], "relaxed_in": "r²SCAN+rVV10", "starting_structure": "a calculated one from the Materials Project"}, "values": {"electronic_permittivity": 6.91, "refractive_index": 2.63, "principal_refractive_indices": [2.628, 2.628, 2.628], "birefringence": 0.0, "reflectance_below_the_gap": 0.201, "electronic_polarisability_Å3_per_formula_unit": 11.8, "electronic_permittivity_tensor": [[6.91, 0, 0], [0, 6.91, 0], [0, 0, 6.91]], "born_charges_e": [{"site": "Ba", "mean": 2.92}, {"site": "Te", "mean": -2.92}]}, "measured": ["Measured on BaTe (rock-salt, Fm-3m): electronic permittivity 5.3.", "Measured on BaTe (rock-salt, Fm-3m): electronic permittivity 5.66.", "Measured on BaTe (cubic, Fm-3m): refractive index 2.44 (at 589 nm, 298 K).", "Measured on BaTe (Fm-3m): refractive index 2.379 (at 656 nm)."], "ground_state": {"method": "r²SCAN+rVV10", "program": "dft", "energy_above_hull_meV_per_atom": 140, "magnetic_order": "none"}, "notes_on_the_results": {"notes": ["Where the gap without exact exchange is narrow or closed, as it is here, HSE06's electronic permittivity can be far off.", "The remaining notes are on the crystal's structure and ground state.", "The crystal lies 140 meV per atom above another structure of this formula, a measured one (COD 9008602) in space group Fm-3m."]}, "run_times": {"this_property": ["HSE06 single point (2 atoms, 5×5×5 k-mesh): 6 s on 16 vCPUs (AMD EPYC).", "HSE06 DFPT permittivity and Born charges with their ground state (2 atoms, 5×5×5 k-mesh, 12×12×12 k-mesh for the field's response in a reduced basis, 14×14×14 k-mesh for the sum of the electric susceptibility, 3×3×3 k-mesh for the exact exchange in that response): 57 s on 16 vCPUs (AMD EPYC).", "Together these used 17 vCPU-minutes."]}}